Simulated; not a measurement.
{"formula": "Bi3Al5O12", "space_group": "Ia-3d", "property": "point defect", "of": {"defect": "O vacancy"}, "method": {"name": "DD-RSH-CAM supercell at one k-point, with the atoms held where r²SCAN left them after a search in PBEsol, and corrected for its size", "program": "VASP 6.6.1, with our DFT code for the band gap and the permittivities, and pydefect 0.10.1 for the correction", "known_error": "Seven anion vacancies' levels were 0.2 eV from measured ones on average."}, "notes": ["VASP then ran DD-RSH-CAM on seven of the defect's structures and on the perfect cell, with the atoms held. Those are the states that were stable in r²SCAN or might become so, and the hybrid hasn't tested any other charge. The valence-band top is the perfect cell's highest level, moved by r²SCAN's step from its k-point to the true top, and the gap of 5.2 eV is DD-RSH-CAM's by our DFT code. These values leave out spin–orbit coupling, which narrows the ground state's gap by 0.53 eV. DD-RSH-CAM's share of exact exchange falls from 100% at short range to 22% at long range, which is the inverse of the crystal's electronic permittivity, and is half way between at 0.4 Å.", "Only the nearest neighbours are listed, so longer bonds may be left out.", "In our tests on nine oxides of Zn, Cd or main-group metals, DD-RSH-CAM's gap was always wider than the measured one, by 0.7 eV on average. So this gap may be too wide, and levels may lie nearer one edge or both than is given.", "The remaining notes are on the crystal's structure and ground state.", "With spin–orbit coupling a gap in r²SCAN is usually too narrow, so it needn't be nearer the real one than the gap without."], "caution": "Some of these results are doubtful; see the notes after them.", "structure": {"cell": {"a": 12.269}, "sites": [["Bi", "24c", 0.125, 0, 0.25], ["Al", "16a", 0, 0, 0], ["Al", "24d", 0.375, 0, 0.25], ["O", "96h", 0.0343, 0.0464, 0.6468]], "relaxed_in": "r²SCAN", "starting_structure": "a calculated one from the Alexandria database"}, "values": {"host_band_gap_eV": 5.19, "stable_charges": [2, 0, -2], "further_charges_may_be_stable": true, "transition_levels": [{"charges": "+2/0", "above_valence_band_eV": 3.26, "below_conduction_band_eV": 1.93}, {"charges": "0/-2", "above_valence_band_eV": 3.68, "below_conduction_band_eV": 1.51}]}, "ground_state": {"method": "r²SCAN", "program": "our DFT code", "energy_above_hull_meV_per_atom": 59, "magnetic_order": "none"}, "notes_on_the_results": {"notes": ["Charges from +2 to −4 were calculated, in a supercell of 80 atoms whose images lie 10.6 Å apart. There, at one mean-value k-point, away from Γ, VASP relaxed 20 defect structures with PBEsol, and then, with r²SCAN, the best at each charge that the defect held. A relaxation stops, often at its first step in the second functional, once it is predicted to gain under 4 meV more in the first or 8 meV in the second, and that gain is counted. One that runs out of steps may have up to 50 meV left. The size correction (after Kumagai and Oba) uses a static permittivity of 35.", "The study in r²SCAN has these doubts. A charge more negative than −2 would be unusual for this defect, and isn't counted. Whether a charge more negative than −2 is stable isn't known, since that turns on an energy that this method can't give. The hybrid ran only on its structures, so a level beside a charge of −3 isn't settled here either.", "As the Fermi level rises through the gap, the defect's charge seems to go from +2 to 0, then −2, then −3, then −4. (+2/0) lies 3.26 eV above the valence-band top and 1.93 eV below the conduction-band bottom. It takes more than one electron at once (negative U), and there the charge +1 lies 0.40 eV higher. (0/−2) lies 3.68 eV above the valence-band top and 1.51 eV below the conduction-band bottom. It takes more than one electron at once (negative U), and there the charge −1 lies 0.21 eV higher. (−2/−3) isn't settled, and came out 4.27 eV above the valence-band top and 0.92 eV below the conduction-band bottom. (−3/−4) isn't settled, and came out 4.34 eV above the valence-band top and 0.85 eV below the conduction-band bottom.", "Counting from the valence-band top, the study from r²SCAN's energies, in HSE06's gap of 4.4 eV, has (+2/0) at 2.49 eV; (0/−2) at 3.34 eV; (−2/−3) at 3.88 eV; (−3/−4) at 3.94 eV. That puts (+2/0) 1.87 eV, (0/−2) 1.02 eV, (−2/−3) 0.48 eV and (−3/−4) 0.42 eV below HSE06's conduction-band bottom. Not all of that study's levels are settled.", "At a charge of +2, one Al atom nearby moves 1.0 Å away from the site, and then has 4 O at 1.73 to 1.90 Å. At a charge of 0, its 2 nearest Al (at first 1.78 to 1.93 Å away) move by up to 0.2 Å outwards. At a charge of −2, its 2 nearest Al (at first 1.78 to 1.93 Å away) move about 0.2 Å outwards. At a charge of −3, with one unpaired electron and 57% of the atoms' spin on one Bi, its 2 nearest Al (at first 1.78 to 1.93 Å away) move about 0.25 Å outwards. At a charge of −4, its 2 nearest Al (at first 1.78 to 1.93 Å away) move about 0.2 Å outwards.", "At a charge of −3 or −4 the defect has more electrons than its kind usually holds. The extra electrons may be trapped on the host's atoms beside it, and no run shows whether they would be lower if trapped far away.", "The remaining notes are on the crystal's structure and ground state.", "The ground state's band edges weren't searched for again with spin–orbit coupling, so its gap with that may be too wide.", "Without spin–orbit coupling, a wide gap in r²SCAN of an oxide of Bi is typically within about 10% of the measured edge of absorption."]}, "run_times": {"this_property": ["Our DFT code, r²SCAN DFPT permittivity and Born charges with their ground state (80 atoms, 3×3×3 k-mesh, further k-points of its own for the field's response): 60 s on 16 vCPUs (AMD EPYC).", "Our DFT code, RPA@r²SCAN dielectric matrix at one q-point with its ground state (80 atoms, 1 k-point, 3,852 empty bands, 100 eV screening cutoff): 4.5 min on 16 vCPUs (AMD EPYC).", "Our DFT code, DD-RSH-CAM single point (80 atoms, 2×2×2 k-mesh): 2.7 min on 32 vCPUs (Intel Xeon).", "Our DFT code, r²SCAN single point (80 atoms, 3×3×3 k-mesh): 10 s on 16 vCPUs (AMD EPYC).", "Our DFT code, HSE06 single point (80 atoms, 2×2×2 k-mesh): 2.2 min on 32 vCPUs (AMD EPYC).", "Our DFT code, r²SCAN single point with band energies (80 atoms, 3×3×3 k-mesh, bands at 4 k-points): 12 s on 16 vCPUs (AMD EPYC).", "Our DFT code, r²SCAN DFPT Γ-point phonons, permittivity and Born charges with their ground state (80 atoms, 3×3×3 k-mesh, further k-points of its own for the field's response): 4.6 min on 16 vCPUs (AMD EPYC).", "pydefect, finite-size charge corrections, 28 runs: 1 to 3 s each on 4 vCPUs, summing to 60 s.", "Its runs, timed or not, include those on the perfect crystal, and the semilocal search for the defect's structures."]}}